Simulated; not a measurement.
{"material": "amorphous Ge₂₈Sb₁₉Te₂₈Se₂₅", "nominal_atomic_percent": {"Ge": 28.0, "Sb": 19.0, "Se": 25.0, "Te": 28.0}, "how_its_cells_were_made": "A learned potential (a NEP) cooled 6 melts of about 100 atoms (starting temperature 1200 K) at 0.7 K/ps, under 0.3 GPa, and another, PET-MAD, annealed them. VASP, in r²SCAN+rVV10 without spin, then relaxed each glass's atoms and volume at 0 K. The melts were cooled under a load, which was chosen to bring six trial glasses near their measured densities. So fast a quench leaves more disorder than a real glass has, and the composition may really crystallise or unmix.", "cells": 6, "density": {"method": "The volume that VASP's r²SCAN+rVV10 gave after the learned potential's quench.", "known_error": "It was about 4% under the measured density in 32 chalcogenide glasses and films.", "g_per_cm3": 5.38}, "thermal_conductivity": {"method": "Calculated by the harmonic theory of Allen and Feldman, in r²SCAN+rVV10 without spin, by our plane-wave PAW DFT code. That relaxed each cell's atoms again at its volume, to 0.003 eV/Å, and found its force constants by perturbation theory, at 300 eV and Γ. They were interpolated to 4×4×4 wavevectors, with the long-ranged forces of the Born charges. Those forces are left out in cells 4, 5 and 6, where the filled and empty levels at that k-point, which may be a defect's, lie within 0.5 eV, and the levels there are smeared by 0.05 eV. A mode's diffusivity sums its couplings to the others by the heat flux, and we gave that sum's delta function a Gaussian's standard deviation of 0.31 to 0.35 meV, which is four spacings of the lower half of the modes. The modes have Bose–Einstein statistics, and the structure is frozen at every temperature. Anharmonicity, the long free paths of sound waves, any electrons' heat and a film's interfaces are left out.", "known_error": "It usually reads low, and it failed its check on changes. For about 35 chalcogenide glasses and films at room temperature, it gave a median of about 0.75 of the measured value, and 0.6 to 1.15 for eight in ten. Most bulk selenides read about 0.7, as did Ge₂Sb₂Te₅, the best-measured film, while one laboratory's films and two Te-rich glasses mostly read high. It followed the changes among bulk Ge–Ga–Se glasses, but among like tellurides it did worse than assuming none. Other temperatures are unchecked, and many such glasses soften or crystallise below 600 K.", "numerical_tests": "In tests on about ten chalcogenide cells, another k-point moved the value at 300 K by up to 4%, and the recommended 500 eV by about 1% at most. Leaving out the Born charges' forces lowered it by 2 to 6%. VASP's force constants, with our own sum, gave 7% more in one cell. Twice the atoms moved GeSe₂'s by −1 ± 3%.", "cautions": ["Some of these results are doubtful; see the notes after them."], "at_300_k_w_per_m_k": 0.162, "its_standard_error_over_the_cells": 0.005, "by_cell_at_300_k_w_per_m_k": {"1": 0.152, "2": 0.171, "3": 0.177, "4": 0.163, "5": 0.165, "6": 0.146}, "thermal_diffusivity_at_300_k_mm2_per_s": 0.124, "by_temperature_w_per_m_k": {"100 K": 0.15, "150 K": 0.157, "200 K": 0.16, "250 K": 0.162, "300 K": 0.162, "400 K": 0.163, "500 K": 0.163, "600 K": 0.164}, "notes_on_the_results": {"cautions": ["In cell 6, some interpolated modes away from Γ are imaginary, and are left out."]}}, "minimum_thermal_conductivity": {"method": "Cahill and Pohl's formula, for comparison, with the speeds of sound from Voigt's averages of VASP's r²SCAN+rVV10 elastic constants. For those a learned potential proposed how the ions follow a strain.", "known_error": "It reads high. For about 35 chalcogenides, the value at 300 K was a median 1.3 times the measured one, and 1.1 to 2.1 for eight in ten. Such cells' Young's moduli average about 14% under the measured ones, so the speeds are probably a little low.", "longitudinal_and_transverse_speeds_km_per_s": [2.46, 1.35], "at_300_k_w_per_m_k": 0.29, "at_high_temperature_w_per_m_k": 0.29}, "thermodynamics": {"method": "Our harmonic sums over the same r²SCAN+rVV10 modes of our DFT code, at constant volume.", "known_error": "They weren't checked against measurements. They leave out anharmonicity, expansion, the glass transition and the configurational entropy.", "heat_capacity_j_per_g_k": {"100 K": 0.194, "150 K": 0.222, "200 K": 0.234, "250 K": 0.24, "300 K": 0.244, "400 K": 0.247, "500 K": 0.249, "600 K": 0.25}, "vibrational_entropy_at_300_k_j_per_k_and_mole_of_atoms": 45.0, "zero_point_energy_mev_per_atom": 21.8}, "vibrations": {"method": "Our sums over the same harmonic r²SCAN+rVV10 modes and Allen–Feldman diffusivities of our DFT code, with the cells pooled. A participation ratio is 1 where all atoms share a mode's energy equally.", "known_error": "They weren't checked against measurements. In four cells of various glasses, VASP's wavenumbers agreed within about 5 cm⁻¹ (root mean square). So small a cell describes the lowest band poorly, and overstates a localised mode's participation ratio.", "columns": ["per cent of the modes", "their mean diffusivity in mm²/s", "per cent of the conductivity at 300 K", "their mean participation ratio at Γ", "per cent of the infrared intensity at Γ, by the Born charges of cells 1, 2 and 3"], "by_wavenumber_per_cm": {"0 to 20": [2.2, 0.544, 10.1, 0.32, 0.5], "20 to 40": [9.5, 0.296, 23.4, 0.46, 2.8], "40 to 60": [13.4, 0.214, 23.9, 0.47, 4.9], "60 to 80": [13.8, 0.157, 18.0, 0.46, 7.5], "80 to 100": [10.9, 0.108, 9.7, 0.4, 8.3], "100 to 120": [6.9, 0.069, 3.9, 0.25, 11.1], "120 to 140": [7.3, 0.055, 3.2, 0.22, 13.1], "140 to 160": [7.6, 0.049, 3.0, 0.2, 12.1], "160 to 180": [8.1, 0.04, 2.6, 0.18, 11.5], "180 to 200": [5.5, 0.026, 1.1, 0.12, 8.6], "200 to 220": [5.2, 0.017, 0.7, 0.08, 6.5], "220 to 240": [3.5, 0.008, 0.2, 0.06, 4.3], "240 to 260": [2.7, 0.006, 0.1, 0.06, 4.1], "260 to 280": [2.3, 0.003, 0.1, 0.04, 3.3], "280 to 300": [1.0, 0.002, 0.0, 0.03, 1.4], "300 to 320": [0.1, 0.0, 0.0, 0.02, 0.0]}}, "dielectric_response": {"method": "Perturbation theory in r²SCAN+rVV10 by our DFT code, on one shifted k-point, with the ions' part from the harmonic modes at Γ. One soft mode can dominate that part in a cell, so these are medians over cells 1, 2 and 3.", "known_error": "These weren't checked against measurements, and defect levels in a quenched cell's gap can inflate them. In 99 chalcogenide cells the electronic constant was a median 6% above that of a method in VASP, and the static one 9%. In cells 1, 2 and 3, the program warned that the k-points may be too few for this response.", "electronic_dielectric_constant": 16.2, "static_dielectric_constant": 33.6, "mean_born_charges_e": {"Ge": 2.19, "Sb": 2.66, "Se": -2.31, "Te": -1.98}}, "run_times": ["r²SCAN+rVV10 relaxation, perturbation theory with a field and Allen–Feldman sums in our DFT code, 3 runs (96 to 104 atoms): 1,121 to 2,792 s each on 16 vCPUs (AMD EPYC).", "r²SCAN+rVV10 relaxation, perturbation theory and Allen–Feldman sums in our DFT code, 3 runs (96 to 104 atoms): 969 to 2,849 s each on 16 vCPUs (AMD EPYC)."]}